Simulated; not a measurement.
{"molecule": "Al(acac)3", "what": "The cross section and rate for the ionisation of tris(acetylacetonato)aluminium by electrons, with its polarisability, in the gas", "formula": "C15H21AlO6", "ligands": {"acac": "acetylacetonato"}, "about": "Each species is calculated as one molecule in vacuum, in its lowest form found. Molecules are chosen to fill series, and some have never been made.", "series": ["The ions of M(acac)3, in the gas", "The ions of AlX3, in the gas", "The ions of AlMe₃₋ₙ(acac)ₙ, in the gas", "The ions of Al(acac)ₙ, in the gas"], "method": {"structure": "The lowest form found of the neutral, a singlet, from starts that the learned potential OrbMol-v2 proposed. It was relaxed in ωB97X-D3(BJ), in PySCF.", "cross_section": "The binary-encounter-Bethe (BEB) model of Kim and Rudd (Phys. Rev. A 50, 3954), a formula with no fitted constant, on the binding and kinetic energies of Hartree–Fock orbitals from PySCF 2.15.1. Those are in def2-TZVP. The level with the largest share (99%) of the orbital that ωB97X-D3(BJ)'s ion lacks is moved to ωB97M-V's vertical ionisation energy, as is any that lies above that, and the others keep Hartree–Fock's energies, which are often too deep. The rates depend strongly on those levels, so they're rougher than the peak. It's the total over all the ions that a collision gives, but leaves out excitation followed by autoionisation. Orbitals of like energies are listed together. Atoms beyond Ne have that basis uncontracted, and SBKJC core potentials, after Huo and Kim (Chem. Phys. Lett. 319, 576). Ionisation from those cores is left out.", "on_G₀W₀'s_levels": "The same sum, on ωB97X-D3(BJ)'s orbitals in that basis, with their binding energies from PySCF's G₀W₀ (density-fitted, by analytic continuation), and with no level moved. Each estimates a band of the photoelectron spectrum, without spin–orbit coupling, though beyond about 20 eV a real band often breaks up into satellites. Levels that DFT puts deeper than 40 eV only keep DFT's energies, and are marked so. A level's make-up is Löwdin's, in the free atoms' orbitals.", "dipole_and_polarisability": "ωB97M-V without its VV10 term, in PySCF, with all electrons in x2c-TZVPPall and diffuse functions. The polarisability is the electronic part alone, from the dipole in small static fields."}, "checks_against_measurements": ["On 13 measured peak cross sections of main-group molecules (etchants, CO2 and halides of Si, Ga, Ge and Sn), BEB on Hartree–Fock's levels is off by a mean of 1.54 Å² (20.6%), and it misses the limits that were set beforehand (20% in values, 50% in their differences, and 85% of those with the right sign). Its mean signed error is -9.8%, and its largest is 3.71 Å². Its differences between related molecules are 38% off, and 10 of the 11 that are clearly not zero have the right sign. On those 13, BEB on G₀W₀'s levels is off by 22.7%, and misses the limits too. On 7 more (alcohols, oxides of nitrogen and C2H2), which are too few to judge, the two are off by 12.5% and 20.6%, or 16.1% and 19.5% with a rough value for SiMe4.", "The rates, and the cross sections away from the peak, aren't checked.", "On 240 measured photoelectron bands up to 20 eV, of 50 small closed-shell molecules with no metal (matched in order), G₀W₀ is off by a mean of 0.24 eV (1.6%) and at most 1.0 eV, which passes the limit of 3% that was set beforehand. On 58 measured first bands of closed shells, many with heavy atoms, G₀W₀ is off by a mean of 0.15 eV (1.3%) and at most 0.5 eV, which passes the limit of 3% that was set beforehand. Radicals' aren't checked.", "On 16 measured polarisabilities (of hydrides, halides, three metallocenes and OsO4), ωB97M-V is off by a mean of 0.31 Å³ (3.6%), which passes the limit of 6% that was set beforehand, as do its trends. It had no case like this one, so this counts as unchecked."], "vertical_ionisation_energy_eV": {"ωB97M-V": 8.14, "PBE0-D3(BJ)": 7.68, "r²SCAN-D4": 7.41, "B2GP-PLYP-D3(BJ)": 8.21}, "Hartree–Fock_orbitals_[binding_eV,kinetic_eV,electrons]": [[8.8, 38.4, 6, "moved to the ionisation energy"], [11.3, 59.8, 6], [12.8, 55.1, 6], [13.2, 51.0, 4], [13.8, 44.4, 4], [14.0, 42.2, 4], [14.6, 33.9, 6], [15.0, 40.3, 4], [15.1, 30.2, 6], [15.6, 39.2, 2], [15.9, 32.3, 6], [16.0, 41.9, 6], [16.5, 33.5, 6], [17.8, 38.9, 6], [18.2, 47.1, 4], [18.8, 46.0, 2], [19.6, 52.1, 4], [21.5, 46.9, 6], [21.8, 47.4, 2], [25.8, 37.7, 6], [27.3, 40.0, 6], [28.6, 44.5, 6], [37.1, 70.6, 10], [37.8, 66.2, 2], [306.3, 435.9, 30], [558.5, 794.3, 12]], "BEB_cross_section_Å²": {"10 eV": 1.09, "12 eV": 2.35, "15 eV": 5.15, "20 eV": 13.6, "30 eV": 27.6, "50 eV": 40.5, "70 eV": 44.1, "100 eV": 43.9, "200 eV": 35.9, "500 eV": 21.6, "1000 eV": 13.2}, "its_peak": {"eV": 82, "Å²": 44.4}, "BEB_rate_coefficient_for_Maxwellian_electrons_m³_per_s": {"kT = 2 eV": {"value": 1.3e-15, "with_the_methods'_highest_and_lowest_ionisation_energies": [1.3e-15, 2.1e-15]}, "kT = 3 eV": {"value": 8.8e-15, "with_the_methods'_highest_and_lowest_ionisation_energies": [8.6e-15, 1.1e-14]}, "kT = 5 eV": {"value": 5.3e-14, "with_the_methods'_highest_and_lowest_ionisation_energies": [5.2e-14, 6.1e-14]}, "kT = 10 eV": {"value": 2.8e-13, "with_the_methods'_highest_and_lowest_ionisation_energies": [2.8e-13, 3e-13]}}, "on_G₀W₀'s_levels": {"G₀W₀_levels_[binding_eV,kinetic_eV,electrons,make-up]": [[8.4, 43.7, 6, "60% C 2p, 35% O 2p"], [9.7, 62.9, 6, "68% O 2p, 28% C 2p"], [11.0, 57.7, 4, "69% O 2p"], [11.2, 57.7, 2, "67% O 2p"], [11.9, 51.3, 4, "58% O 2p, 30% C 2p"], [12.4, 42.7, 2, "45% C 2p, 35% O 2p"], [12.5, 46.2, 2, "55% O 2p, 29% C 2p"], [12.8, 43.0, 4, "42% C 2p, 36% O 2p"], [13.4, 36.0, 6, "57% C 2p, 30% H 1s"], [13.7, 44.0, 4, "45% C 2p, 28% O 2p"], [14.2, 29.8, 6, "56% C 2p, 36% H 1s"], [14.3, 45.4, 4, "52% C 2p, 31% O 2p"], [14.4, 40.3, 4, "55% C 2p"], [14.8, 30.9, 8, "59% C 2p, 22% H 1s"], [15.1, 32.5, 4, "60% C 2p, 22% O 2p"], [15.9, 38.4, 6, "54% C 2p, 22% O 2p"], [16.2, 46.3, 4, "40% C 2p, 36% O 2p"], [16.8, 45.9, 2, "43% C 2p, 41% O 2p"], [17.3, 52.1, 4, "41% O 2p, 22% C 2p"], [18.9, 45.8, 2, "54% O 2p"], [19.1, 47.6, 6, "36% C 2p, 27% C 2s"], [22.4, 38.8, 6, "43% C 2s, 31% C 2p"], [23.7, 41.0, 6, "48% C 2s, 22% C 2p"], [24.4, 45.4, 6, "54% C 2s, 21% C 2p"], [31.1, 71.1, 10, "57% O 2s"], [31.7, 66.1, 2, "54% O 2s, 20% C 2s"], [280.2, 435.4, 30, "99% C 1s", "DFT's"], [522.3, 793.7, 12, "100% O 1s", "DFT's"]], "BEB_cross_section_Å²": {"10 eV": 0.888, "12 eV": 2.64, "15 eV": 7.04, "20 eV": 17.9, "30 eV": 34.0, "50 eV": 47.9, "70 eV": 51.3, "100 eV": 50.6, "200 eV": 40.9, "500 eV": 24.4, "1000 eV": 14.9}, "its_peak": {"eV": 78, "Å²": 51.5}, "BEB_rate_coefficient_for_Maxwellian_electrons_m³_per_s": {"kT = 2 eV": 1.5e-15, "kT = 3 eV": 1.1e-14, "kT = 5 eV": 6.7e-14, "kT = 10 eV": 3.5e-13}, "agreement": "Its first level, at 8.31 eV, is 2% above ωB97M-V's vertical ionisation energy. Its peak is 16% above that on Hartree–Fock's levels, and its rate at kT = 3 eV is 22% above theirs."}, "in_ωB97M-V": {"dipole_moment_D": 0.35, "mean_polarisability_Å³": 34.0}, "atoms_in_ωB97X-D3(BJ)_Å": "Al 0.000 0.000 0.000; C -3.602 -0.988 1.916; C -2.434 -0.135 1.489; O -1.572 -0.714 0.759; C -2.353 1.206 1.902; C -1.280 2.037 1.539; C -1.237 3.467 2.018; O -0.303 1.674 0.814; H -3.221 -1.870 2.453; H -4.121 -1.352 1.017; H -4.310 -0.445 2.556; H -3.145 1.612 2.530; H -0.314 3.617 2.598; H -1.185 4.133 1.143; H -2.106 3.733 2.633; C 1.183 -3.771 -1.426; C 1.077 -2.606 -0.473; O 0.317 -1.661 -0.849; C 1.787 -2.621 0.739; C 1.691 -1.579 1.676; C 2.443 -1.664 2.981; O 0.993 -0.531 1.516; H 0.180 -4.198 -1.575; H 1.865 -4.552 -1.064; H 1.529 -3.401 -2.403; H 2.414 -3.481 0.971; H 3.015 -2.597 3.079; H 3.125 -0.804 3.053; H 1.725 -1.582 3.812; C -1.636 1.200 -3.675; C -0.580 0.974 -2.622; O -1.004 0.535 -1.509; C 0.767 1.254 -2.904; C 1.780 1.104 -1.943; C 3.205 1.467 -2.283; O 1.592 0.680 -0.761; H -2.144 0.245 -3.878; H -2.393 1.894 -3.278; H -1.223 1.602 -4.610; H 1.031 1.629 -3.893; H 3.845 0.586 -2.119; H 3.545 2.251 -1.590; H 3.317 1.816 -3.318", "run_times": ["ωB97X-D3(BJ) relaxations of a neutral species, with its vibrations, and its single points in four functionals and with spin–orbit coupling, and its ions at that structure, its Hartree–Fock orbitals and its dipole in small fields, in PySCF (43 atoms): 8,438 s on 32 vCPUs (AMD EPYC).", "ωB97X-D3(BJ) single points of a neutral and its cation, with the neutral's Hartree–Fock orbitals and G0W0 levels, in PySCF (43 atoms): 1,715 s on 60 vCPUs (Intel Xeon)."]}